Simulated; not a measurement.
{"formula": "C13H9ClFNO", "space_group": "Cc", "property": "relaxed structure and formation energy", "method": {"name": "r²SCAN+rVV10", "program": "dft", "known_error": "On molecular and organic crystals with hydrogen in our tests, none with a Hubbard U, it put 14 formation energies 0.1 eV per atom below their measured enthalpies, and made volumes 5% too small, on average. Its competing phases and elements may have used any of our builds. Put on one zero, their energies agreed within 0.13 meV per atom in nine of ten, but about one magnetic run in fifty ended in another state."}, "notes": ["The hull is built from a list of measured and predicted phases of these elements, in the same method. Most of those were relaxed by a learned potential and then loosely by DFT, which in a few left the potential's cell as it was.", "The formation energy leaves out zero-point energy, which matters with so much hydrogen, and in our tests those of compounds rich in N–H bonds lay 0.06 to 0.19 eV per atom below their measured enthalpies.", "The cohesive energy is relative to free atoms, and not to free molecules.", "An organic compound can lie far above the hull and still keep, since its bonds change only over high barriers.", "The groups are judged by their atoms' distances, and leave out bonds to metals.", "A label such as C1 counts that element's sites, in the structure's order.", "The formation energy is relative to graphite, H₂ molecules, O₂ molecules, N₂ molecules, Cl₂ molecules and F₂ molecules.", "Our list of phases has no other structure of this formula, so none was compared.", "In a crystal of molecules, the gap in r²SCAN+rVV10 was typically 35 to 45% narrower than by G₀W₀ in our tests."], "structure": {"cell": {"a": 22.357, "b": 5.341, "c": 9.589, "beta": 107.05}, "sites": [["C", "4a", 0, 0.0091, 0], ["C", "4a", 0.0136, 0.2095, 0.0955], ["C", "4a", 0.1427, 0.2285, 0.8411], ["C", "4a", 0.1459, 0.4223, 0.9399], ["C", "4a", 0.1954, 0.0867, 0.8464], ["C", "4a", 0.2025, 0.4759, 0.0442], ["C", "4a", 0.2518, 0.1404, 0.9515], ["C", "4a", 0.2555, 0.3357, 0.0504], ["C", "4a", 0.3478, 0.0873, 0.5727], ["C", "4a", 0.3909, 0.4237, 0.448], ["C", "4a", 0.4018, 0.2217, 0.5445], ["C", "4a", 0.4396, 0.4374, 0.9259], ["C", "4a", 0.4637, 0.159, 0.6179], ["H", "4a", 0.0616, 0.2615, 0.1505], ["H", "4a", 0.0988, 0.1878, 0.7593], ["H", "4a", 0.1047, 0.468, 0.4352], ["H", "4a", 0.1934, 0.0654, 0.2701], ["H", "4a", 0.2056, 0.3709, 0.6201], ["H", "4a", 0.3, 0.3786, 0.1295], ["H", "4a", 0.315, 0.0179, 0.3543], ["H", "4a", 0.3431, 0.4775, 0.3919], ["H", "4a", 0.4303, 0.2759, 0.855], ["O", "4a", 0.343, 0.0689, 0.6971], ["N", "4a", 0.3056, 0.0011, 0.9518], ["Cl", "4a", 0.4799, 0.0902, 0.2383], ["F", "4a", 0.0482, 0.1225, 0.4802]], "relaxed_in": "r²SCAN+rVV10", "before_relaxation": {"source": "a measured one from the Crystallography Open Database", "space_group": "Cc", "cell": {"a": 22.262, "b": 5.645, "c": 9.674, "beta": 105.83}, "sites": [["C", "4a", 0, 0.0173, 0], ["C", "4a", 0.014, 0.206, 0.0928], ["C", "4a", 0.15, 0.2403, 0.8514], ["C", "4a", 0.1534, 0.4185, 0.9488], ["C", "4a", 0.2023, 0.1047, 0.8565], ["C", "4a", 0.2081, 0.4607, 0.0507], ["C", "4a", 0.2571, 0.147, 0.958], ["C", "4a", 0.2608, 0.3278, 0.0564], ["C", "4a", 0.3496, 0.0885, 0.5724], ["C", "4a", 0.3929, 0.4113, 0.4493], ["C", "4a", 0.4035, 0.2197, 0.5434], ["C", "4a", 0.441, 0.453, 0.928], ["C", "4a", 0.4646, 0.1663, 0.6138], ["H", "4a", 0.0551, 0.2458, 0.1394], ["H", "4a", 0.1127, 0.2102, 0.782], ["H", "4a", 0.1184, 0.4893, 0.4455], ["H", "4a", 0.2001, 0.0162, 0.29], ["H", "4a", 0.21, 0.419, 0.6174], ["H", "4a", 0.2981, 0.3593, 0.1253], ["H", "4a", 0.3196, 0.0056, 0.3768], ["H", "4a", 0.3521, 0.449, 0.3994], ["H", "4a", 0.4335, 0.3228, 0.8667], ["O", "4a", 0.3423, 0.0832, 0.6933], ["N", "4a", 0.3111, 0.0122, 0.9578], ["Cl", "4a", 0.4813, 0.0732, 0.2317], ["F", "4a", 0.0487, 0.1122, 0.481]]}}, "values": {"formation_energy_eV_per_atom": -0.176, "energy_above_hull_meV_per_atom": 274, "cohesive_energy_eV_per_atom": 5.22, "band_gap_eV": 3.83, "gap_is_direct": false, "least_direct_gap_eV": 3.91, "density_g_per_cm3": 1.52, "volume_Å3_per_atom": 10.52, "magnetic_order": "none", "covalent_groups_of_non_metals_per_formula_unit": {"C13H9ClFNO": 1}, "dimensions_of_bonding": 0, "is_polar": true, "nearest_neighbours_Å": {"H–N": 1.02, "C–H": 1.08, "C–O": 1.23, "C–F": 1.35, "C–C": 1.38, "C–Cl": 1.73}, "neighbours": {"C1": "1 F at 1.35 Å and 2 C at 1.38 Å", "C2, C3, C4, C5, C6, C8, C10 and C12": "1 H at 1.08 to 1.09 Å and 2 C at 1.38 to 1.40 Å (C–C–C 118 to 122°)", "C7": "2 C at 1.39 and 1.40 Å and 1 N at 1.41 Å", "C9": "1 O at 1.23 Å, 1 N at 1.35 Å and 1 C at 1.49 Å", "C11": "3 C (2 at 1.40 and 1 at 1.49 Å)", "C13": "2 C at 1.39 and 1.40 Å (122° apart) and 1 Cl at 1.73 Å", "H1, H2, H3, H4, H5, H6, H8 and H9": "1 C at 1.08 to 1.09 Å", "H7": "1 N at 1.02 Å, facing 1 O at 1.85 Å (N–H···O 158°)", "O": "1 C at 1.23 Å", "N": "1 H at 1.02 Å and 2 C at 1.35 and 1.41 Å (C–N–C 125°)", "Cl": "1 C at 1.73 Å", "F": "1 C at 1.35 Å"}, "lowest_mixture_of_other_formulas": [{"formula": "C", "share_of_atoms": 0.481}, {"formula": "NH4Cl", "space_group": "P-43m", "share_of_atoms": 0.231, "formation_energy_eV_per_atom": -0.706, "structure_is_from": "the Materials Project"}, {"formula": "(H3O)F", "space_group": "Pnma", "share_of_atoms": 0.192, "formation_energy_eV_per_atom": -1.363, "structure_is_from": "the Materials Project"}, {"formula": "CH4", "space_group": "I-43m", "share_of_atoms": 0.096, "formation_energy_eV_per_atom": -0.258, "structure_is_from": "the Materials Project"}], "energy_above_that_mixture_meV_per_atom": 274}, "measured": ["Measured at 298 K: a = 22.262 Å, b = 5.645 Å, c = 9.674 Å and β = 105.83° (Tan et al., Acta Crystallographica E, 2009; COD 2222872). The relaxed volume is 6.4% smaller. In the measured cell, the relaxed fractional coordinates put every atom but H within 0.14 Å of its measured place, and every H within 0.33 Å. A measured place of H is often rough, above all where it was found with X-rays, which hardly see H and put it too near the atom that it is bonded to."], "notes_on_the_results": {"notes": ["DFT reaches this structure both by itself and after a learned potential has taken the relaxation's first steps. No distortion of lower symmetry was looked for, except any that an order of spins or orbitals brings, so the crystal may be unstable against one.", "Its volume ends 6% smaller than in the measured structure from which it began. The calculation leaves out thermal and zero-point expansion.", "The strongest bonds, judged by their lengths, form separate C₁₃H₉ONClF groups, and the shortest contact between those is H–O at 1.85 Å. Between atoms other than H it is O–N at 2.83 Å.", "No moments survive from a start with parallel spins.", "The band gap is indirect, from the zone-boundary point k = (0.5, 0.5, 0) to Γ. The least direct gap lies at Γ. Here k is in the reciprocal axes of the conventional cell."]}, "run_times": {"relaxation_and_ground_state": ["The learned potential PET-MAD, first guess at the structure, which DFT may not use (52 atoms): 26 s on 4 vCPUs (AMD EPYC).", "r²SCAN+rVV10 single point, 2 runs (52 atoms, 16 k-points, spin-polarised): 8 to 11 s each on 16 vCPUs (AMD EPYC).", "r²SCAN+rVV10 relaxation, 5 runs (52 atoms): from 9 s (15 k-points, 5 steps) to 46 s (16 k-points, 14 steps) on 16 vCPUs, summing to 1.9 min.", "r²SCAN+rVV10 single point with band energies, 2 runs (52 atoms, 20 k-points): 33 s (bands at 60 k-points) and 34 s (bands at 30 k-points) on 16 vCPUs (Intel Xeon).", "Together these used 55 vCPU-minutes."]}}